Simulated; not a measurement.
{"formula": "CsSrSbSe4", "space_group": "P2_1/m", "property": "Bader charges", "method": {"name": "r²SCAN+rVV10, with Bader's analysis of the density", "program": "our DFT code", "known_error": "In our tests on over 100 crystals, our DFT code's and VASP's mean charges of an element differed by 0.01 e in the median, and by about 0.3 e at most, in perchlorates, where our DFT code's match a calculation with all the electrons."}, "notes": ["A Bader charge is not an oxidation state: in a salt it's usually smaller, and in an alloy it also counts how the atoms share the space.", "Our own script averages the atoms' charges, and gives any maximum of the density on a bond between two like atoms of a non-metal or metalloid to those atoms.", "The values leave out spin–orbit coupling.", "The remaining notes are on the crystal's structure and ground state.", "The gap in r²SCAN+rVV10 is typically 20 to 30% too narrow, by our tests."], "values": {"mean_charges_e": {"Cs": 0.82, "Sr": 1.54, "Sb": 1.17, "Se": -0.88}, "mean_basin_volumes_Å3": {"Cs": 39.2, "Sr": 20.2, "Sb": 21.2, "Se": 40.1}}, "structure": {"cell": {"a": 7.22, "b": 7.299, "c": 9.674, "beta": 108.09}, "sites": [["Cs", "2e", 0.2422, 0.25, 0.4376], ["Sr", "2e", 0.2623, 0.25, 0.9457], ["Sb", "2e", 0.7079, 0.25, 0.8208], ["Se", "2e", 0.9062, 0.25, 0.6539], ["Se", "2e", 0.9154, 0.25, 0.0782], ["Se", "4f", 0.483, 0.5154, 0.7812]], "relaxed_in": "r²SCAN+rVV10", "starting_structure": "a calculated one from the Alexandria database"}, "ground_state": {"method": "r²SCAN+rVV10", "program": "our DFT code", "energy_above_hull_meV_per_atom": 21, "magnetic_order": "none"}, "run_times": {"this_property": ["Our DFT code, r²SCAN+rVV10 single point with Bader charges (14 atoms, 80 k-points): 16 s on 16 vCPUs (Intel Xeon)."]}}